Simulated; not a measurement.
{"formula": "Na5Al3F14", "space_group": "P4/mnc", "property": "relaxed structure and ground state", "method": {"name": "PBE+D3", "program": "dft", "in_general": "The crystal is relaxed with density functional theory in a plane-wave PAW code, using PBE+D3, with spin. That is PBE, a GGA functional, with the D3(BJ) correction for dispersion forces. DFT starts from a learned potential's guess (PET-MAD or PET-OMat) where that lies near the starting structure, and from the starting structure too where the guess goes far. A few collinear magnetic orders are tried wherever a moment survives, and the relaxation keeps the starting symmetry unless such an order lowers it. All this is at 0 K, for perfectly ordered crystals, without zero-point energy, spin–orbit coupling or a Hubbard U."}, "structure": {"cell": {"a": 7.042, "c": 10.451}, "sites": [["Na", "2a", 0, 0, 0], ["Na", "8g", 0.2217, 0.7217, 0.25], ["Al", "2b", 0, 0, 0.5], ["Al", "4c", 0, 0.5, 0], ["F", "4e", 0, 0, 0.3271], ["F", "8h", 0.2523, 0.5709, 0], ["F", "16i", 0.0389, 0.3195, 0.1208]], "relaxed_in": "PBE+D3", "starting_structure": "a measured one from the Crystallography Open Database", "before_relaxation": {"space_group": "P4/mnc", "cell": {"a": 7.014, "c": 10.402}, "sites": [["Na", "2a", 0, 0, 0], ["Na", "8g", 0.2232, 0.7232, 0.25], ["Al", "2b", 0, 0, 0.5], ["Al", "4c", 0, 0.5, 0], ["F", "4e", 0, 0, 0.3289], ["F", "8h", 0.2523, 0.5642, 0], ["F", "16i", 0.0364, 0.3206, 0.1198]]}}, "values": {"volume_Å3_per_atom": 11.78, "density_g_per_cm3": 2.96, "formation_energy_eV_per_atom": -3.267, "band_gap_eV": 6.72, "least_direct_gap_eV": 6.75, "magnetic_order": "none"}, "measured": ["Measured at an unlisted temperature: a = 7.014 Å and c = 10.402 Å (Jacoboni et al., Journal of Solid State Chemistry, 1981; COD 9012139). The relaxed volume is 1.3% larger. In the measured cell, the relaxed fractional coordinates put every atom within 0.05 Å of its measured place."], "notes_on_the_results": {"notes": ["Relaxed Na₅Al₃F₁₄: space group P4/mnc, 44 atoms in the primitive cell, 11.78 Å³ per atom, 2.96 g/cm³", "Neighbours: Na1 has 8 F at 2.59 Å [distorted NaF₈ cube]. Na2 has 8 F (4 at 2.27 to 2.30 and 4 at 2.63 to 2.83 Å) [2 more F at 3.39 Å]. Al1 and Al2 have 6 F at 1.81 to 1.85 Å [AlF₆ octahedron]. F1 has 1 Al at 1.81 Å and 4 Na at 2.63 Å. F2 has 2 Al at 1.81 and 1.85 Å (148° apart) and 2 Na at 2.83 Å. F3 has 1 Al at 1.81 Å and 3 Na (1 at 2.27, 1 at 2.30 and 1 at 2.59 Å). The shortest Na–Al distance is 3.42 Å, Al–Al 3.52 Å and Na–Na 3.54 Å.", "Formation energy: −3.267 eV per atom, from bcc Na (space group Im-3m), fcc Al (space group Fm-3m) and F₂ molecules.", "Magnetism: no moments survive from a start with parallel spins.", "Band gap (PBE+D3): 6.72 eV, indirect, from M to Γ. The least direct gap is 6.75 eV, at Γ."]}, "run_times": {"this_calculation": ["The learned potential PET-MAD, first guess at the structure, which DFT may not use (44 atoms): 10 s on 4 vCPUs (Intel Xeon).", "PBE+D3 single point, 2 runs (44 atoms): 16 s (72 k-points) and 28 s (36 k-points, spin-polarised) on 4 vCPUs (AMD EPYC).", "PBE+D3 relaxation (44 atoms, 36 k-points, 7 steps): 13 s on 16 vCPUs (Intel Xeon).", "PBE+D3 single point with band energies, 2 runs (44 atoms, 36 k-points): 12 s (bands at 15 k-points) and 14 s (bands at 34 k-points) on 16 vCPUs (Intel Xeon).", "s-dftd3, D3 dispersion energies at several volumes (44 atoms): 1 s on 4 vCPUs (AMD EPYC).", "Together these used 14 vCPU-minutes."]}}